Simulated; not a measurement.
{"formula": "Ac4BiTe3", "space_group": "I4/mmm", "property": "relaxed structure and formation energy", "method": {"name": "r²SCAN+rVV10", "program": "our DFT code", "known_error": "On compounds with a large volume per atom in our tests, it missed measured formation enthalpies by 0.06 eV per atom and volumes by 1.7% on average."}, "notes": ["A learned potential took the relaxation's first steps, and DFT finished it. No distortion of lower symmetry was looked for, except any that an order of spins or orbitals brings, so the crystal may be unstable against one.", "The values with spin–orbit coupling rest on a further run, with no atom moved. All the others leave it out. In our tests on six compounds, our DFT code and VASP differed by 0.01 eV per atom on average in the coupling's effect on the formation energy.", "The hull is built from a list of measured and predicted phases of these elements, in the same method. Most of those were relaxed by a learned potential and then loosely by DFT, which in a few left the potential's cell as it was.", "Without spin–orbit coupling, which lowers free atoms of Tl, Pb, Bi and Po, the cohesive energy is too high.", "The states at the Fermi level are averaged over about 0.1 eV.", "A label such as Ac1 counts that element's sites, in the structure's order.", "The formation energy is relative to rhombohedral Bi, fcc Ac and trigonal Te.", "Our list of phases has no other structure of this formula, so none was compared.", "Actinium has no stable isotope, so this crystal is radioactive."], "structure": {"cell": {"a": 6.724, "c": 13.425}, "sites": [["Bi", "2a", 0, 0, 0], ["Ac", "4c", 0, 0.5, 0], ["Ac", "4e", 0, 0, 0.2497], ["Te", "2b", 0, 0, 0.5], ["Te", "4d", 0, 0.5, 0.25]], "relaxed_in": "r²SCAN+rVV10", "before_relaxation": {"source": "a calculated one from the Alexandria database", "space_group": "I4/mmm", "cell": {"a": 6.738, "c": 13.509}, "sites": [["Bi", "2a", 0, 0, 0], ["Ac", "4c", 0, 0.5, 0], ["Ac", "4e", 0, 0, 0.2504], ["Te", "2b", 0, 0, 0.5], ["Te", "4d", 0, 0.5, 0.25]]}}, "values": {"formation_energy_eV_per_atom": -1.666, "energy_above_hull_meV_per_atom": 0, "cohesive_energy_eV_per_atom": 4.84, "band_gap_eV": 0.0, "states_at_fermi_level_per_eV_per_atom": 0.5, "unenhanced_sommerfeld_coefficient_mJ_per_K2_per_mol_of_atoms": 1.17, "density_g_per_cm3": 8.21, "volume_Å3_per_atom": 37.94, "magnetic_order": "none", "formation_energy_with_spin_orbit_eV_per_atom": -1.649, "band_gap_with_spin_orbit_eV": 0.0, "states_at_fermi_level_with_spin_orbit_per_eV_per_atom": 0.51, "dimensions_of_bonding": 3, "is_polar": false, "nearest_neighbours_Å": {"Bi–Ac": 3.35, "Ac–Te": 3.36}, "neighbours": {"Bi": "6 Ac (2 at 3.35 and 4 at 3.36 Å) [octahedron]", "Ac1": "4 Te at 3.36 Å and 2 Bi at 3.36 Å", "Ac2": "1 Bi at 3.35 Å and 5 Te at 3.36 Å", "Te1": "6 Ac at 3.36 Å", "Te2": "6 Ac at 3.36 Å"}, "lowest_mixture_of_other_formulas": [{"formula": "Ac6BiTe5", "space_group": "C2/m", "share_of_atoms": 0.75, "formation_energy_eV_per_atom": -1.7, "structure_is_from": "Alexandria"}, {"formula": "Ac2BiTe", "space_group": "P4/mmm", "share_of_atoms": 0.25, "formation_energy_eV_per_atom": -1.556, "structure_is_by_analogy": true}], "energy_above_that_mixture_meV_per_atom": -2}, "notes_on_the_results": {"notes": ["Through its 4 Te, Ac1 shares edges with 4 Ac, and corners with 12 Ac (Ac–Te–Ac 90 to 180°). Through its 5 Te, Ac2 shares edges with 8 Ac, and corners with 9 Ac (Ac–Te–Ac 90 to 180°). That count leaves out Bi.", "The relaxed crystal is itself among the listed phases, one from Alexandria.", "No lower state came from starting with parallel spins."]}, "run_times": {"relaxation_and_ground_state": ["The learned potential PET-MAD, first guess at the structure, which DFT may not use (8 atoms): 23 s on 4 vCPUs (AMD EPYC).", "Our DFT code, r²SCAN+rVV10 single point, 4 runs (8 atoms): from 22 s (147 k-points, light settings) to 1.8 min (147 k-points, spin-polarised, light settings) on 4 vCPUs (Intel Xeon), summing to 4.2 min.", "Our DFT code, r²SCAN+rVV10 relaxation, 2 runs (8 atoms): 58 s (147 k-points, 7 steps) and 1.8 min (288 k-points, 6 steps) on 16 vCPUs (Intel Xeon).", "Our DFT code, r²SCAN+rVV10 single point with band energies (8 atoms, 147 k-points, bands at 90 k-points): 31 s on 16 vCPUs (Intel Xeon).", "Our DFT code, r²SCAN+rVV10 single point with density of states (8 atoms, 75 k-points, 600-point k-mesh for the density of states): 21 s on 16 vCPUs (Intel Xeon).", "Our DFT code, r²SCAN+rVV10+SOC single point with density of states (8 atoms, 75 k-points, 600-point k-mesh for the density of states): 2.6 min on 16 vCPUs (Intel Xeon).", "Together these used 2.0 vCPU-hours."]}}